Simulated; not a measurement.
{"formula": "Sr3CaAg", "space_group": "Cm", "property": "plasma frequency and Fermi velocity", "method": {"name": "r²SCAN", "program": "The DFT code and BoltzTraP2 26.3.1", "known_error": "In our tests on 28 metals, its plasma frequencies missed the measured ones by 13% in the median and were mostly too high, most of all in the magnets Fe and FeSn, at 1.7 and 2.6 times the measured."}, "notes": ["BoltzTraP2 interpolated the bands from 1006 irreducible k-points. The sums over the Fermi surface are at 300 K, without spin–orbit coupling. The plasma frequency is Drude's, unscreened. All electrons are taken to have one mean free path λ, which isn't calculated. Correlations that make electrons heavier are left out.", "These are the figures of the magnetic order that is given, and can change much with that order.", "The remaining notes are on the crystal's structure and ground state.", "r²SCAN can give a metal moments that are too large, or that the real one lacks, and can choose the wrong order."], "caution": "The crystal's structure or ground state is in some doubt; see the notes after the results.", "values": {"plasma_frequency_eV": 1.79, "rms_fermi_velocity_1e5_m_per_s": 2.46, "resistivity_times_mean_free_path_1e-16_ohm_m2": 43.3, "lowest_plasma_frequency_eV": 1.54, "highest_plasma_frequency_eV": 2.04, "resistivity_times_mean_free_path_along_best_axis_1e-16_ohm_m2": 35.7, "resistivity_times_mean_free_path_along_worst_axis_1e-16_ohm_m2": 53.2, "spin_polarisation_of_current_percent": -9}, "structure": {"cell": {"a": 13.991, "b": 4.302, "c": 16.069, "beta": 115.4}, "sites": [["Sr", "2a", 0, 0, 0], ["Sr", "2a", -0.0008, 0, 0.3848], ["Sr", "2a", 0.2127, 0, 0.8522], ["Sr", "2a", 0.3294, 0, 0.1307], ["Sr", "2a", 0.6657, 0, 0.2581], ["Sr", "2a", 0.6744, 0, 0.6213], ["Ca", "2a", 0.3414, 0, 0.5033], ["Ca", "2a", 0.4561, 0, 0.7655], ["Ag", "2a", -0.0033, 0, 0.6375], ["Ag", "2a", 0.6626, 0, 0.9795]], "relaxed_in": "r²SCAN", "starting_structure": "a calculated one from the Alexandria database"}, "ground_state": {"method": "r²SCAN", "program": "dft", "energy_above_hull_meV_per_atom": 14, "magnetic_order": "ferromagnetic", "kind_of_order_is_decided_in_this_method": false}, "notes_on_the_results": {"notes": ["The plasma frequency is 2.04 eV at 7° from c, 1.76 along b and 1.54 at 7° from the normal to the bc plane, with a root mean square of 1.79.", "The resistivity times λ is 35.7 × 10⁻¹⁶ Ω m² at 11° from c, 44.6 along b and 53.2 at 11° from the normal to the bc plane, with a harmonic mean of 43.3.", "The mean plasma frequency is 1.21 eV for the majority spin and 1.32 eV for the minority spin, which add in squares. In these sums the two spins have 0.44 and 0.44 states per eV and atom, with root-mean-square velocities of 2.36 and 2.56 × 10⁵ m/s. With one relaxation time, the current's spin polarisation is 9%, in favour of the minority spin.", "The remaining notes are on the crystal's structure and ground state.", "The magnetic order is undecided, since no order with opposed spins was tried."]}, "run_times": {"this_property": ["r²SCAN single point with band energies, 8 runs (10 atoms, 216 k-points, spin-polarised): from 2.4 min (bands at 64 k-points) to 3.5 min (bands at 503 k-points) on 16 vCPUs (AMD EPYC), summing to 24 min.", "BoltzTraP2, band interpolation and Boltzmann transport, 4 runs (10 atoms): from 3 s (17 bands, 64 irreducible k-points) to 8 s (18 bands, 1,006 irreducible k-points) on 4 vCPUs (AMD EPYC), summing to 18 s.", "Together these used 6.4 vCPU-hours."]}}